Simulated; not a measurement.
{"formula": "CsKNi(CN)4", "space_group": "C2/c", "property": "large polarons", "method": {"name": "r²SCAN, by Fröhlich's model and Feynman's solution of it, from the band masses, the Born charges and the vibrations at Γ", "program": "dft", "known_error": "In our tests on six simple semiconductors and halides, the electrons' coupling lay within 20% of the value that follows from measurements in five (listed by Devreese, arXiv:cond-mat/0004497) and was half of it in CuCl (whose measured phonon we took from memory), and holes, edges of d or f bands and compounds of Pb, Bi or Po weren't tested."}, "notes": ["Masses are in electron masses, at the polar phonons' energy from each band edge, and α is the Fröhlich coupling. The model leaves out short-range forces, which can trap a carrier whatever its α.", "Here k is in the reciprocal vectors of the cell that is given.", "The remaining notes are on the crystal's structure and ground state.", "The gap in r²SCAN is typically 20 to 30% too narrow, by our tests."], "caution": "Some of these results are doubtful; see the notes after them.", "values": {"electron_frohlich_coupling": 11.2, "electron_polaron_binding_meV": null, "electron_polaron_mass_m_e": null, "hole_frohlich_coupling": 27.5, "hole_polaron_binding_meV": null, "hole_polaron_mass_m_e": null, "mean_longitudinal_polar_phonon_meV": 18}, "structure": {"cell": {"a": 10.089, "b": 13.838, "c": 7.355, "beta": 123.52}, "sites": [["Cs", "4e", 0, 0.126, 0.25], ["K", "4e", 0, 0.4879, 0.25], ["Ni", "4c", 0.25, 0.25, 0], ["C", "8f", 0.1609, 0.305, 0.7302], ["C", "8f", 0.2299, 0.1318, 0.8731], ["N", "8f", 0.1067, 0.3393, 0.5584], ["N", "8f", 0.2213, 0.0583, 0.7898]], "relaxed_in": "r²SCAN", "starting_structure": "a calculated one from the Open Quantum Materials Database"}, "ground_state": {"method": "r²SCAN", "program": "dft", "energy_above_hull_meV_per_atom": 63, "magnetic_order": "none"}, "notes_on_the_results": {"notes": ["ε∞ is 2.58 and ε₀ is 5.58, and 1/ε∞ − 1/ε₀, as a mean over directions, is 0.210. The longitudinal polar modes that screen most lie between 9 and 23 meV.", "Electrons, at a point near k = (0.07, 0.07, 0.33): the conductivity mass is 3.6, and α uses ⟨√m⟩² = 3.6. Summed over the polar modes, α is 11.25, and with a mean phonon of 18 meV the length √(ħ/2mω) is 7.6 Å. The polaron is bound by 295 meV, and its mass is 950. The polaron's binding and mass count as no value, since so strongly coupled a carrier may well trap itself and hop, which a large polaron's model doesn't describe.", "Holes, at the zone-boundary point k = (0, 1, 0): the conductivity mass is 11, and α uses ⟨√m⟩² = 22. Summed over the polar modes, α is 27.47, and with a mean phonon of 18 meV the length √(ħ/2mω) is 3.1 Å. The polaron is bound by 1480 meV, and its mass is 1100000. With the band's anisotropy, the coupling is taken to add to the polaron's mass as α = 47.37 would in a round band. By direction and band, the masses run from about 3.9 to 220 or more, so one mass stands for them only roughly. The polaron's binding and mass count as no value, since so strongly coupled a carrier may well trap itself and hop, which a large polaron's model doesn't describe.", "The remaining notes are on the crystal's structure and ground state.", "The crystal's relaxation began in space group P-1 with 22 atoms in the primitive cell, and ended within 0.03 Å of the higher symmetry of space group C2/c."]}, "run_times": {"this_property": ["r²SCAN DFPT Γ-point phonons, permittivity and Born charges with their ground state (22 atoms, 3×3×3 k-mesh, further k-points of its own for the field's response): 2.0 min on 16 vCPUs (Intel Xeon).", "r²SCAN single point with band energies, 2 runs (22 atoms, 3×3×3 k-mesh): 41 s (bands at 189 k-points) and 63 s (bands at 393 k-points) on 16 vCPUs (Intel Xeon).", "r²SCAN single point with band energies (22 atoms, 3×3×3 k-mesh, bands at 1 k-point): 17 s on 4 vCPUs (Intel Xeon).", "Together these used 61 vCPU-minutes."]}}